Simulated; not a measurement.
{"fragment": "CO2", "formula": "CO2", "covered_by": "O*, 9 in the cell, or 7.3 a nm²", "face": "tetragonal MoSi₂(112)", "about": "Part of a network of reactions for the thermal atomic layer deposition of MoSi2 on itself. The slab was cut from the crystal at rev-vdW-DF2's lattice (a = 3.215, c = 7.867 Å), and is 8.3 Å thick, with its lowest 57% of atoms held and Si outermost. In rev-vdW-DF2 it had the lowest surface energy of 19 endings of 9 low-index faces that aren't polar, each in its smallest cell, at chemical potentials midway between those of the film's equilibria with its two neighbouring solids. In rev-vdW-DF2's tests of this slab with Cl, CO and an adatom, a finer k-mesh than the energies' moved an energy of adsorption by up to 0.02 eV (1.8%), a wider cell (where the site was the same) by 0.03 eV (2.3%), and more held layers by 0.09 eV (7.4%), where the percentages are of those energies' mean size. Its outer atoms shift off their symmetric places, in patterns that lie within 0.02 eV a cell of one another. The film is taken to be this form of the crystal, though it may grow in another, or be amorphous.", "method": "Plane-wave PAW DFT in our DFT code. rev-vdW-DF2 made the structures and vibrations, from starts that learned potentials proposed, and r²SCAN+rVV10, optB88-vdW and RPBE are single points on those structures. optB88-vdW is close kin to rev-vdW-DF2, so their agreement shows little. RPBE has no dispersion, so it binds large fragments too weakly, to the slab and to each other. A star marks what is adsorbed. Energies are electronic, with no zero-point energy unless they say so. PET-MAD ran with D3 dispersion. The slab is Mo24Si60, with its lowest 48 atoms held, in a cell of 1.24 nm² by 22.5 Å, with a dipole correction. Its k-mesh is 2×2 shifted for structures and 3×3 for energies, which are extrapolated from a Gaussian smearing of 0.2 eV. Each energy had a search for lower electronic states. rev-vdW-DF2's also tested for a magnet, and the other methods have spin only where it found one. In a bond or a structure the slab's atoms are marked (s) and the layer's (l), and z is from the slab's highest atom under the layer alone. Atoms count as bonded within 1.22 times the sum of their covalent radii plus 0.1 Å, and hollows of different stacking aren't told apart. Wavenumbers are with the slab held still, so by the reduced mass the stretch of a bond to one of its atoms is too low, by up to about half where that atom is much the lighter. The layer is held still too, so the stretch of a heavy atom's bond to one of its light atoms can be several times too low. The layer's copies are spectators, and whatever the equation names is added to them. Every structure has that same count, which stay whole on the slab but are arranged anew, and its energy is taken against the layer alone, as its own search arranged it, which needn't be the lowest way. What is added can squeeze the spectators into the rest of a small cell, which can cost more than on a wide face at this coverage. Only a metal atom that is added, bare or in a complex, may bond to spectators, and not if one of its ligands is their like. Any other bond to one counts as another species, and so as another step. Whether such a layer would form, or last at a process's temperature, isn't tested here.", "the_layer_alone_in_rev-vdW-DF2": {"copies_by_their_bonds": {"O to 1 Mo and 2 Si": 5, "O to 2 Si": 4}, "it_rebuilds_the_face": "It moves atoms of the slab by up to about 1.4 Å."}, "known_errors": ["Against 9 binding energies of H, O and small molecules on Ru, Rh and Ir, derived from measurements, the mean absolute error was 0.33 eV (29% of the mean size) in rev-vdW-DF2, 0.49 (43%) in r²SCAN+rVV10, 0.33 (29%) in optB88-vdW and 0.29 (25%) in RPBE. In rev-vdW-DF2, all of them were too strong. RPBE's error is mostly that of NH₃ and two alkanes, which it binds too weakly or not at all. In rev-vdW-DF2, 7 differences between them of over 0.2 eV (0.61 on average) were 25% off, and 100% had the right sign. So rev-vdW-DF2 missed our pass mark (0.2 eV and 25%, with differences under 50% off and 85% right in sign). Trends between faces are barely tested. No measured case had a halogen, a precursor or a large ligand, or was on Mo or a compound.", "That check is of clean faces. Among spectators only two values were checked, water's binding among O on Ru and CO's barrier to burning among O on Rh (with 0.44 of a layer, against the measured 0.5), and the mean absolute error was 0.18 eV (20% of the mean size) in rev-vdW-DF2, 0.33 (37%) in r²SCAN+rVV10, 0.18 (21%) in optB88-vdW and 0.27 (30%) in RPBE. These are too few for a pass.", "A lower arrangement may exist. A fragment that is no step's reactant has seldom had such a start.", "Of 161 random states and tops on covered faces, a search twice as long from another seed found one lower by over 0.1 eV for 29 (18%), by 1.12 eV at most, and only a higher one for 25. It found one for 1 of the 2 that had none.", "In 14 random cases with no spin in the narrower cells, VASP's r²SCAN+rVV10 gave the saddles' heights over their two ends within 0.008 eV of this program's on average (1.0% of their mean size), and 0.04 eV at worst."], "search": "The learned potential PET-MAD relaxed 68 starts, and then 80 changes to the lowest. One more had DFT's state on the clean face, held while the spectators settled. Some were set aside, as it broke up (2 starts). Another learned potential relaxed the lowest again. DFT relaxed 3 of the proposed structures.", "reaction": "CO2(g) → CO2*", "its_energy_eV": {"covered": {"rev-vdW-DF2": -0.92, "r²SCAN+rVV10": -1.08, "optB88-vdW": -0.94, "RPBE": -0.08, "range": "1.00 eV, 132% of their mean size (0.16 eV without RPBE)", "signs": "agree"}, "clean": {"rev-vdW-DF2": -0.85, "r²SCAN+rVV10": -0.92, "optB88-vdW": -0.83, "RPBE": -0.12}}, "rise_from_the_clean_face_eV": {"rev-vdW-DF2": -0.08, "r²SCAN+rVV10": -0.16, "optB88-vdW": -0.11, "RPBE": 0.03, "range": "0.19 eV, of values near zero (0.08 eV without RPBE)", "signs": "too near zero to tell"}, "in_rev-vdW-DF2": {"bonded": "O to 1 Si (×2); C to 1 Mo and 2 Si", "bonded_on_the_clean_face": "O to 1 Si (×2); C to 1 Mo and 1 Si", "bonds_to_the_slab_Å": {"O1–Si(s)": [1.85], "C2–Mo(s)": [2.13], "C2–Si(s)": [2.28, 2.35], "O3–Si(s)": [1.77]}, "own_bonds_Å": {"O1–C2": 1.3, "C2–O3": 1.35}, "bader_charge_e": -1.55, "bader_charges_e": {"O1": -1.25, "C2": 0.97, "O3": -1.27}, "work_function_eV": {"the_layer_alone": 5.41, "with_it": 5.7}, "to_the_nearest_spectators_Å": ["O1–O(l) 2.50", "O3–O(l) 2.79", "O1–O(l) 3.15"], "structure_Å": "O1 0.00 0.00 1.02; C2 -0.79 -0.78 0.33; O3 -1.56 -1.64 1.02; Si(s) 1.08 0.42 -0.42; Mo(s) -1.01 -0.67 -1.79; Si(s) -2.36 -2.23 -0.44; O(l) 2.09 -0.87 -0.04; O(l) -4.02 -2.24 -0.15; O(l) -1.62 2.58 0.19"}, "notes_on_the_results": {"doubts": ["CO2*, with the layer, moves an atom of the slab by about 1.63 Å, so it doesn't simply lie on the face as that was cut."]}, "run_times": ["a search for a fragment's layers with the learned potential PET-MAD (105 atoms): 2,355 s on 16 vCPUs (AMD EPYC).", "anneals by molecular dynamics, and relaxations with a learned potential, and not DFT (93 atoms): 99 s on one shared H100.", "relaxations with a learned potential, and not DFT, 2 runs (93 to 96 atoms): 1 s each on one shared H100.", "rev-vdW-DF2 relaxation of a slab in our DFT code, 8 runs (93 to 96 atoms): 51 to 129 s each on 16 vCPUs (AMD EPYC, Intel Xeon).", "rev-vdW-DF2 single point on a slab in our DFT code, with a search for lower electronic states, 7 runs (93 to 96 atoms): 18 to 257 s each on 16 vCPUs (AMD EPYC).", "a search for a fragment's poses with the learned potential PET-MAD (87 atoms): 587 s on 16 vCPUs (AMD EPYC).", "a search for a fragment's poses among spectators with the learned potential PET-MAD (96 atoms): 584 s on 16 vCPUs (AMD EPYC).", "a search for spectators' places around a held fragment with the learned potential PET-MAD (96 atoms): 335 s on 16 vCPUs (AMD EPYC).", "r²SCAN+rVV10 single point on a slab in our DFT code, with a search for lower electronic states, 3 runs (93 to 96 atoms): 115 to 269 s each on 16 vCPUs (AMD EPYC, Intel Xeon).", "optB88-vdW single point on a slab in our DFT code, with a search for lower electronic states, 3 runs (93 to 96 atoms): 46 to 73 s each on 16 vCPUs (AMD EPYC, Intel Xeon).", "RPBE single point on a slab in our DFT code, with a search for lower electronic states, 3 runs (93 to 96 atoms): 45 to 105 s each on 16 vCPUs (AMD EPYC, Intel Xeon).", "rev-vdW-DF2 force constants of an adsorbate by finite differences in our DFT code (96 atoms): 735 s on 16 vCPUs (Intel Xeon)."]}